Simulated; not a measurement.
{"formula": "VWO4", "space_group": "P-1", "property": "altermagnetism and spin splitting", "method": {"name": "r²SCAN+U (U = 1 eV on V and 3 eV on W)", "program": "dft", "known_error": "Its classing of a given order agreed with a second analysis for all 137 antiferromagnets in our tests, so it is as sure as the calculated order and structure."}, "notes": ["In the calculated order, spins are opposed in all of the V–V pairs at 2.99 Å and in none of the W–W pairs at 3.14 Å. The real crystal's pattern can be another.", "The values leave out spin–orbit coupling.", "The remaining notes are on the crystal's structure and ground state.", "The gap in r²SCAN+U may be too narrow, but a U on Mo or W can also open a gap in a crystal that is really a metal.", "The magnetic orders were compared without spin–orbit coupling, which is strong on W, and can change which is lowest.", "r²SCAN+U can choose the wrong magnetic order, or give one to a crystal that really has none."], "caution": "The crystal's structure or ground state is in some doubt; see the notes after the results.", "values": {"is_altermagnet": false, "largest_spin_moment_within_a_sphere_μB": 1.53}, "structure": {"cell": {"a": 4.61, "b": 5.147, "c": 5.496, "alpha": 88.43, "beta": 90.14, "gamma": 89.74}, "sites": [["V", "2i", -0.0075, 0.2546, 0.1525], ["W", "2i", 0.4984, 0.7566, 0.3334], ["O", "2i", 0.2255, 0.5899, 0.1257], ["O", "2i", 0.2298, 0.0967, 0.8717], ["O", "2i", 0.2743, 0.0787, 0.3769], ["O", "2i", 0.2853, 0.5924, 0.621]], "relaxed_in": "r²SCAN+U (U = 1 eV on V and 3 eV on W)", "starting_structure": "a calculated one from the Open Quantum Materials Database"}, "ground_state": {"method": "r²SCAN+U", "program": "dft", "energy_above_hull_meV_per_atom": 35, "magnetic_order": "antiferromagnetic"}, "notes_on_the_results": {"notes": ["It isn't an altermagnet, since a translation takes one spin's atoms to the other's, which makes the two spins' bands the same at every k-point. None of the orders that were searched is one.", "The remaining notes are on the crystal's structure and ground state.", "The crystal lies 35 meV per atom above another structure of this formula, one built by analogy with a form of CrWO₄, in space group Cmmm.", "A U works against bonds between atoms of Mo or W, and favours moments in their place: in our tests with r²SCAN, it removed the pairs of MoO₂'s measured structure, and took the real La₂Mo₂O₇ from 9 to 67 meV per atom above the hull. Here such atoms have moments and lie near enough to bond, so those moments, the structure and any gap may be false, and the crystal may seem more stable than it is."]}}